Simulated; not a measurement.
{"series": "Al(CH3CH(CH2)CH3)3* + CuI* → Al(CH3CH(CH2)CH3)3I* + Cu* (CH3CH(CH2)CH3 is isobutyl, C4H9), on the clean faces of conductors", "what_changes": "the face", "about": "These values are gathered from the members' own records, and the series may have further members that aren't given here. A pair of members is compared in the methods that have both. The methods disagree on it if two put it in opposite orders, each by more than any stated margin, and it's otherwise too close to tell if one is within that margin. Signs are counted likewise. A percentage is null where the mean size is within the margin. Agreement between methods doesn't show that they're right.", "quantities": [{"quantity": "the reaction's energy, in eV", "methods_and_checks": ["Plane-wave PAW DFT. rev-vdW-DF2 made the structures and vibrations, from starts that learned potentials proposed, and r²SCAN+rVV10, optB88-vdW and RPBE are single points on those structures. optB88-vdW is close kin to rev-vdW-DF2, so their agreement shows little, and RPBE has no dispersion, so it binds large fragments too weakly. A star marks what is adsorbed. Each fragment is alone in its cell on a clean face, where a film that grows is crowded and rough. Energies are electronic, with no zero-point energy unless they say so. Against 9 binding energies of H, O and small molecules on Ru, Rh and Ir, derived from measurements, the mean absolute error was 0.33 eV (29% of the mean size) in rev-vdW-DF2, 0.49 (43%) in r²SCAN+rVV10, 0.33 (29%) in optB88-vdW and 0.29 (25%) in RPBE. In rev-vdW-DF2, all of them were too strong. RPBE's error is mostly that of NH₃ and two alkanes, which it binds too weakly or not at all. In rev-vdW-DF2, 7 differences between them of over 0.2 eV (0.61 on average) were 25% off, and 100% had the right sign. So rev-vdW-DF2 missed our pass mark (0.2 eV and 25%, with differences under 50% off and 85% right in sign). Trends between faces are barely tested. No measured case had a halogen, a precursor or a large ligand, or was on Mo or a compound. In all 26 whole reactions that were checked against tabulated enthalpies (of metal halides, carbonyls and RuO₄), all four methods put the way from the gaseous precursor to the film too far uphill, by a mean 1.6 to 1.9 eV a molecule (47% to 57% of the mean size). Their spread doesn't show this error, and how it's shared among the steps is unknown."], "members": [{"member": "η₂-CuAl(001)", "note": "Al(CH3CH(CH2)CH3)3* has a pose 0.20 eV lower in rev-vdW-DF2 that counts as broken, though its Al–C distance is only 2.77 Å, so its energy depends on where a bond is taken to end.", "rev-vdW-DF2": 0.63, "r²SCAN+rVV10": 0.85, "optB88-vdW": 0.54, "RPBE": 0.47}, {"member": "θ-CuAl₂(001)", "note": "Cu* moves distant atoms of the slab by up to 0.63 Å, so its energy may include a change of the face itself.", "rev-vdW-DF2": 0.27, "r²SCAN+rVV10": 0.27, "optB88-vdW": 0.16, "RPBE": 0.31}, {"member": "θ-CuAl₂(101)", "note": "Al(CH3CH(CH2)CH3)3* is taken as it lands from the gas, with no full bond from its Al to the slab. A form with one may be much lower, and may be the one in which it lands on another face.", "rev-vdW-DF2": 0.17, "r²SCAN+rVV10": 0.17, "optB88-vdW": 0.12, "RPBE": -0.03}]}, {"quantity": "the barrier, as the rise from the reactants to the highest of them, the top and the products, in eV"}]}